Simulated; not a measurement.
{"step": "AlHF2* → AlF2* + H*", "face": "NiAl(110)", "about": "Part of a network of reactions for the thermal atomic layer deposition of NiAl on itself. The slab was cut from the crystal at rev-vdW-DF2's lattice (a = 2.881 Å), and is 6.2 Å thick, with its lowest 50% of atoms held and Al and Ni outermost. In rev-vdW-DF2 it had the lowest surface energy of 8 endings of 5 low-index faces that aren't polar, each in its smallest cell, at chemical potentials midway between those of the film's equilibria with its two neighbouring solids. In rev-vdW-DF2's tests of this slab with Cl, CO and an adatom, a finer k-mesh than the energies' moved an energy of adsorption by up to 0.02 eV (1.2%), a wider cell (where the site was the same) by 0.01 eV (1.1%), and more held layers by 0.04 eV (2.9%), where the percentages are of those energies' mean size.", "method": "Plane-wave PAW DFT in our DFT code. rev-vdW-DF2 made the structures and vibrations, from starts that learned potentials proposed, and r²SCAN+rVV10, optB88-vdW and RPBE are single points on those structures. optB88-vdW is close kin to rev-vdW-DF2, so their agreement shows little, and RPBE has no dispersion, so it binds large fragments too weakly. A star marks what is adsorbed. Each fragment is alone in its cell on a clean face, where a film that grows is crowded and rough. Energies are electronic, with no zero-point energy unless they say so. The slab is Al32Ni32, with its lowest 32 atoms held, in a cell of 0.94 nm² by 22.5 Å, with a dipole correction. Its k-mesh is 2×2 shifted for structures and 3×3 for energies, which are extrapolated from a Gaussian smearing of 0.2 eV. Each energy had a search for lower electronic states. rev-vdW-DF2's also tested for a magnet, and the other methods have spin only where it found one. Wavenumbers are with the slab held still, so by the reduced mass the stretch of a bond to one of its atoms is too low, by up to about half where that atom is much the lighter. Reactants and products are each at their lowest found, and apart, from runs that aren't among those timed here. Free molecules and solids were relaxed in rev-vdW-DF2 too, in cells and meshes of their own, and each method has one cutoff for them and the slab. Atoms count as bonded within 1.22 times the sum of their covalent radii plus 0.1 Å, and hollows of different stacking aren't told apart.", "search": "The learned potential PET-MAD began 18 scans and 40 guesses with the bonds half made, and refined the lowest, which it also tried at 24 other places. Another learned potential climbed from 32 copies of the lowest tops. DFT tried 1 of the lowest paths, and a lower one may exist. Moves between sites and conformers are taken to be faster than the step. One calculator jumped between all these structures, which is the likely cause of any warning on its trajectory's energy.", "known_errors": ["Against 15 barriers of small molecules on Ru, Rh, Ir and NiAl, derived from measurements (three are those of functionals that match molecular beams, one of them RPBE), the mean absolute error was 0.41 eV (46% of the mean size) in rev-vdW-DF2, 0.50 (55%) in r²SCAN+rVV10, 0.35 (39%) in optB88-vdW and 0.16 (18%) in RPBE. On average rev-vdW-DF2 put the 7 from the gas 0.56 eV (77%) too low, the 5 splittings on the surface 0.29 eV (31%) too low and the 3 recombinations 0.28 eV (22%) too high. In rev-vdW-DF2, 29 differences between them of over 0.2 eV (0.87 on average) were 58% off, and 86% had the right sign. So rev-vdW-DF2 missed our pass mark (0.2 eV and 25%, with differences under 50% off and 85% right in sign). RPBE met it. Trends between faces are barely tested. No measured case had a halogen, a precursor or a large ligand, or was on Mo or a silicide.", "In all 26 whole reactions that were checked against tabulated enthalpies (of metal halides, carbonyls and RuO₄), all four methods put the way from the gaseous precursor to the film too far uphill, by a mean 1.6 to 1.9 eV a molecule (47% to 57% of the mean size). Their spread doesn't show this error, and how it's shared among the steps is unknown.", "A random 162 steps were searched again on PET-MAD alone, about three times as hard and from another seed. In rev-vdW-DF2 its top was over 0.1 eV lower (about 14% of a typical barrier) in 24, and that much higher in 11. Only 10 of the lower ones were converged saddles that lead to the products, and those were at most 0.5 eV lower.", "As a test of the program alone, VASP made r²SCAN+rVV10 single points on the same structures for 1099 steps of smaller fragments without spin. Its barriers differed from our DFT code's by a mean 0.004 eV (0.6% of their mean size), and by at most 0.03."], "outcome": "The top is a saddle that was converged on DFT's forces, with a negative curvature along its mode. DFT relaxations from its two sides gave the structures before and after it. Those could stop at 0.05 eV/Å, so either may be a shelf and no true minimum.", "top_above_the_reactants_eV": {"rev-vdW-DF2": 0.05, "r²SCAN+rVV10": 0.05, "optB88-vdW": 0.07, "RPBE": 0.05, "range": "0.02 eV, of values near zero (0.02 eV without RPBE)"}, "top_above_the_free_molecule_eV": {"rev-vdW-DF2": -1.85, "r²SCAN+rVV10": -2.28, "optB88-vdW": -1.78, "RPBE": -1.26, "range": "1.02 eV, 57% of their mean size (0.50 eV without RPBE)", "signs": "agree"}, "reaction_energy_eV": {"rev-vdW-DF2": -0.12, "r²SCAN+rVV10": -0.13, "optB88-vdW": -0.08, "RPBE": -0.12, "range": "0.05 eV, 44% of their mean size (0.05 eV without RPBE)", "signs": "agree"}, "rates": {"about": "By transition-state theory, at kT/h over the highest in free energy of the top and the two sides, with no tunnelling, diffusion or count of equivalent paths. Where two fragments meet, a constant is per site, and is to be multiplied by both coverages. The adsorbate's atoms vibrate harmonically on a rigid slab, with imaginary modes and those under 50 cm⁻¹ raised to that, which understates the entropy of what is loosely bound.", "°C": [200, 300, 400], "forward": {"rev-vdW-DF2_zero_point_change_to_the_top_eV": -0.05, "rev-vdW-DF2_prefactor_over_the_top_at_300_°C_per_s": "1.1e+13", "log10_rate_constant_per_s": {"rev-vdW-DF2": [13.0, 13.1, 13.1], "r²SCAN+rVV10": [13.0, 13.1, 13.1], "optB88-vdW": [12.8, 12.9, 13.0], "RPBE": [13.0, 13.0, 13.1], "range": [0.2, 0.2, 0.1], "range_without_RPBE": [0.2, 0.2, 0.1]}}, "backward": {"rev-vdW-DF2_zero_point_change_to_the_top_eV": -0.03, "rev-vdW-DF2_prefactor_over_the_top_at_300_°C_per_s": "6.9e+12", "log10_rate_constant_per_s": {"rev-vdW-DF2": [11.3, 11.6, 11.8], "r²SCAN+rVV10": [11.1, 11.5, 11.7], "optB88-vdW": [11.4, 11.7, 11.9], "RPBE": [11.2, 11.5, 11.8], "range": [0.3, 0.2, 0.2], "range_without_RPBE": [0.3, 0.2, 0.2]}}, "from_the_gas": {"about": "Of an ideal gas that is trapped at every collision, and then either leaves or takes this step, on 15 sites a nm².", "collisions_per_site_and_s_at_10_Pa": [9900.0, 9000.0, 8300.0], "log10_chance_per_collision": {"rev-vdW-DF2": [0.0, 0.0, 0.0], "r²SCAN+rVV10": [0.0, 0.0, 0.0], "optB88-vdW": [0.0, 0.0, 0.0], "RPBE": [0.0, 0.0, 0.0], "range": [0.0, 0.0, 0.0], "range_without_RPBE": [0.0, 0.0, 0.0]}}}, "in_rev-vdW-DF2": {"apart": {"AlHF2*": "Al to 2 Al and 2 Ni; F to 1 Al; H to 1 Ni", "AlF2*": "Al to 2 Al and 2 Ni; F to 1 Al", "H*": "H to 1 Al and 2 Ni"}, "along_the_path": {"before": {"eV_against_the_top_on_the_structures_mesh": -0.07, "parting_Al1–H4_Å": 1.88, "bonded": "Al to 2 Al and 2 Ni; F to 1 Al; H to 1 Ni"}, "top": {"eV_against_the_top_on_the_structures_mesh": 0.0, "parting_Al1–H4_Å": 2.48, "bonded": "Al to 2 Al and 2 Ni; F to 1 Al; H to 1 Al and 1 Ni"}, "after": {"eV_against_the_top_on_the_structures_mesh": -0.11, "parting_Al1–H4_Å": 3.11, "bonded": "Al to 2 Al and 2 Ni; F to 1 Al; H to 2 Ni"}}, "at_the_top": {"bonds_to_the_slab_Å": {"Al1–Ni(s)": [2.4, 2.43], "Al1–Al(s)": [2.74, 2.89], "F3–Al(s)": [1.94], "H4–Ni(s)": [1.56], "H4–Al(s)": [2.02]}, "own_bonds_Å": {"Al1–F2": 1.66, "Al1–F3": 1.8}, "bader_charge_e": -0.18, "bader_charges_e": {"Al1": 2.03, "F2": -0.87, "F3": -0.95, "H4": -0.39}, "work_function_eV": {"clean": 4.89, "with_it": 5.37}, "d_band_centre_of_the_bonded_atoms_when_clean_eV": -1.53, "largest_move_of_a_slab_atom_Å": 0.18, "wavenumbers_cm-1": "233i 73 92 136 168 194 223 322 457 531 826 1579", "structure_Å": "Al1 0.00 0.00 1.84; F2 0.60 -0.36 3.34; F3 -1.44 1.07 2.01; H4 0.99 2.15 1.12; Al(s) -1.72 1.23 0.10; Al(s) 1.81 -1.24 -0.04; Ni(s) 0.94 1.16 -0.08; Ni(s) -0.69 -1.16 -0.15; Al(s) 0.06 3.53 -0.02"}}, "notes": ["No barrier was sought between the gas and its adsorbed state."], "run_times": ["a search for a fragment's poses with the learned potential PET-MAD (68 atoms): 471 s on 16 vCPUs (AMD EPYC).", "a search for a step's saddles with the learned potential PET-MAD (68 atoms): 841 s on 16 vCPUs (AMD EPYC).", "rev-vdW-DF2 search for a saddle and its ends in our DFT code, with the learned potential PET-MAD choosing the steps (68 atoms): 213 s on 16 vCPUs (AMD EPYC).", "rev-vdW-DF2 relaxation of a slab in our DFT code (64 atoms): 23 s on 16 vCPUs (AMD EPYC).", "rev-vdW-DF2 single point on a slab in our DFT code, with a search for lower electronic states, 3 runs (64 to 68 atoms): 11 to 196 s each on 16 vCPUs (AMD EPYC).", "r²SCAN+rVV10 single point on a slab in our DFT code, with a search for lower electronic states, 2 runs (64 to 68 atoms): 71 to 108 s each on 16 vCPUs (AMD EPYC).", "optB88-vdW single point on a slab in our DFT code, with a search for lower electronic states, 2 runs (64 to 68 atoms): 18 to 33 s each on 16 vCPUs (AMD EPYC).", "RPBE single point on a slab in our DFT code, with a search for lower electronic states, 2 runs (64 to 68 atoms): 17 to 34 s each on 16 vCPUs (AMD EPYC).", "searches for saddles and their ends with a learned potential, and not DFT (68 atoms): 18 s on one shared H100.", "rev-vdW-DF2 force constants of an adsorbate by finite differences in our DFT code (68 atoms): 232 s on 16 vCPUs (AMD EPYC)."]}